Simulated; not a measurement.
{"subject": "Segregation of Cu to the coincidence interface of Ir(111) with Ti(0001)", "series": ["Guests at the coincidence interface of Ir(111) with Ti(0001), in which the guest changes", "Cu at the interfaces of Ir (fcc), in which the other material or the faces that meet changes"], "method": "Plane-wave PAW r²SCAN, at a cutoff of 570 eV, with no spin–orbit coupling, zero-point energy or entropy. The periodic cell has 148 sites and one guest for every 1.02 nm² of the interface, 10.9 Å from its images. Its size is fixed, and its second interface, whose atoms are held, is 13.3 Å away across the Ir. The learned potential PET-MAD proposed forms at the interface from 27 starts. r²SCAN relaxed 8 of those forms, mostly the likeliest to be lowest. The perfect crystal, in a cell of 108 sites, was searched likewise. The starts had the guest both on sites and in holes, and an atom that it replaces goes to the perfect crystal. A guest beside a vacancy wasn't tried, and a large one may lie lower there. Nor was it tried on the sites of the Ti or inside that, where it may lie lower. Relaxations ran to 0.015 eV/Å, looser than the program's default, on 4 k-points with a Gaussian smearing of 0.25 eV. Each energy is a single point on 25 k-points, at a smearing of 0.15 eV, with a search for lower electronic states, extrapolated to no smearing. In those the program solves a few k-points and interpolates to the rest, which isn't its default, and the search's trials take a coarser mesh. The other cells' meshes are about as dense. The other methods are such single points on r²SCAN's lowest structures, scaled to their own volume of Ir: PBEsol (360 eV, lengths × 0.9959) and RPBE (360 eV, lengths × 1.011). Neighbours are an element's atoms up to 1.25 times as far as its nearest. A Bader charge is left out where the program warned that the basins are ill-defined. A segregation energy is a form's energy less that of the guest's lowest form in the perfect crystal, so a negative one means that the interface binds it. Whether the guest would dissolve or precipitate isn't tested.", "known_errors": "In our tests on 6 cases at interfaces, twice the area moved the lowest segregation energy by 0.04 eV on average (8% of the mean size, and at most 0.11 eV), and the change in the work of separation by 0.07 eV on average (8% of the mean size, and at most 0.18 eV). Harder searches on other potentials found a form over 0.05 eV lower, in the bulk or at the interface, in none of 20 random cases, and on the faces in 4 of 20. None of those tests had a compound wire or SiO2. ", "lab_check": "Too few measurements could be compared to pass or fail our segregation energies at interfaces. Against the only one, a loosely measured enthalpy at Al's interface with Al₂O₃, r²SCAN bound the guest too weakly, by 57% of the measured size.", "clean_interface": {"method": "r²SCAN", "surface_cells_of_wire_and_partner": [16, 13], "angle_between_their_shortest_lattice_vectors_deg": 13.9, "wire_strain_percent": 0, "partner_principal_strains_percent": [2.7, 2.7], "wire_thickness_A": 13.3, "partner_thickness_A": 9.0, "wire_atoms_in_a_full_layer": 16, "wire_atoms_added_at_the_interface": 0, "wires_outer_layers": [{"atoms": 16, "spacing_from_the_partners_first_layer_A": 2.14}], "pairs_across_the_interface": {"Ir-Ti": {"shortest_A": 2.37, "within_3.61_A": {"pairs_per_nm2": 46.9, "mean_A": 2.82}}}, "work_of_separation_J_m2": 5.67, "work_of_parting_one_layer_within_the_wire_J_m2": 3.47, "found_by": "learned potentials' searches over translations and the number of the wire's atoms, with the lowest forms relaxed in r²SCAN. The orientation and termination were chosen, and the interface was kept sharp."}, "doubts": ["Some of these results are doubtful; see the notes after them."], "in_the_perfect_crystal": [{"form": "in place of Ir", "r²SCAN": {"site_without_the_guest": {"neighbours": "12 Ir at a mean 2.72 Å", "Voronoi_volume_A3": 14.2}, "guest_to_neighbours_A": {"Ir": [2.71, 2.71, 2.71, 2.71, 2.71, 2.72, 2.72, 2.72, 2.72, 2.72, 2.72, 2.72]}, "guest_Voronoi_volume_A3": 14.2, "largest_move_of_the_host_A": 0.02, "guest_Bader_charge_e": 0.39, "guest_Hirshfeld_moment_muB": 0.0}, "PBEsol": {"guest_Hirshfeld_moment_muB": 0.0}, "RPBE": {"guest_Hirshfeld_moment_muB": 0.0}}], "at_the_interface": [{"form": "in place of Ir, 3.4 Å from the plane (the tightest site)", "such_places_per_nm2": 0.98, "r²SCAN": {"site_without_the_guest": {"neighbours": "12 Ir at a mean 2.71 Å", "Voronoi_volume_A3": 14.1}, "guest_to_neighbours_A": {"Ir": [2.64, 2.64, 2.64, 2.68, 2.68, 2.69, 2.73, 2.73, 2.73, 2.77, 2.77, 2.77]}, "guest_Voronoi_volume_A3": 14.0, "largest_move_of_the_host_A": 0.09, "guest_Bader_charge_e": 0.37, "guest_Hirshfeld_moment_muB": 0.0, "segregation_energy_eV": -0.34}, "PBEsol": {"guest_Hirshfeld_moment_muB": 0.0}, "RPBE": {"guest_Hirshfeld_moment_muB": 0.0}}, {"form": "in place of Ir, 3.4 Å from the plane", "such_places_per_nm2": 2.93, "r²SCAN": {"site_without_the_guest": {"neighbours": "12 Ir at a mean 2.73 Å", "Voronoi_volume_A3": 14.3}, "guest_to_neighbours_A": {"Ir": [2.63, 2.64, 2.67, 2.7, 2.7, 2.71, 2.75, 2.75, 2.76, 2.79, 2.81, 2.83]}, "guest_Voronoi_volume_A3": 14.3, "largest_move_of_the_host_A": 0.1, "guest_Bader_charge_e": 0.37, "guest_Hirshfeld_moment_muB": 0.0, "segregation_energy_eV": -0.28}}, {"form": "in place of Ir, 3.4 Å from the plane", "such_places_per_nm2": 2.93, "r²SCAN": {"site_without_the_guest": {"neighbours": "12 Ir at a mean 2.73 Å", "Voronoi_volume_A3": 14.3}, "guest_to_neighbours_A": {"Ir": [2.66, 2.7, 2.7, 2.71, 2.71, 2.72, 2.72, 2.73, 2.74, 2.75, 2.77, 2.78]}, "guest_Voronoi_volume_A3": 14.3, "largest_move_of_the_host_A": 0.07, "guest_Bader_charge_e": 0.38, "guest_Hirshfeld_moment_muB": 0.0, "segregation_energy_eV": -0.26}}, {"form": "in place of Ir, 3.3 Å from the plane", "such_places_per_nm2": 2.93, "r²SCAN": {"site_without_the_guest": {"neighbours": "12 Ir at a mean 2.73 Å", "Voronoi_volume_A3": 14.4}, "guest_to_neighbours_A": {"Ir": [2.69, 2.7, 2.7, 2.71, 2.72, 2.72, 2.73, 2.73, 2.73, 2.74, 2.8, 2.82]}, "guest_Voronoi_volume_A3": 14.4, "largest_move_of_the_host_A": 0.05, "guest_Bader_charge_e": 0.38, "guest_Hirshfeld_moment_muB": 0.0, "segregation_energy_eV": -0.24}}], "lowest_form": {"segregation_energy_eV": {"r²SCAN": -0.34, "PBEsol": -0.29, "RPBE": -0.3}, "agreement": "The methods agree on the sign. In r²SCAN, PBEsol and RPBE the interface binds the guest. They span 0.05 eV, or 15% of the largest."}, "cohesion": {"method": "The cell is parted between its two materials by 13 Å of vacuum, with a dipole correction, and relaxed. The change in the work of separation is the guest's energy on the faces less that in its lowest form at the interface (Rice and Wang's measure), so a positive one strengthens it and a negative one embrittles it. This is ideal brittle parting, with no plasticity, and it matters only as far as the guest gathers there. r²SCAN relaxed 5 of the potential's forms on the faces. The two materials stay joined at the cell's second interface.", "lab_check": "This sort missed its lab check, of the sign of a guest's effect on adhesion. With the guest in the lowest form that counted on either face, r²SCAN (in some cases r²SCAN+rVV10) had the right sign in 12 of 13 cases where it lowers a measured adhesion, and in 6 of 11 where it raises one (3 of 11 before we found values on oxides' faces unsound, and stopped counting them). With the guest kept on the wire's face those were 9 of 13 and 9 of 11. Most of the measurements are loose, and a bare face can be far more reactive than a real one.", "doubts": ["Some of these results are doubtful; see the notes after them."], "with_the_guest_on_the_face_of_the_wire": {"form": "in place of Ir, in the outermost plane of the face of Ir", "r²SCAN": {"site_without_the_guest": {"neighbours": "9 Ir at a mean 2.71 Å"}, "guest_to_neighbours_A": {"Ir": [2.73, 2.73, 2.74, 2.74, 2.74, 2.74, 2.75, 2.75, 2.75]}, "largest_move_of_the_host_A": 0.03, "guest_Bader_charge_e": 0.32, "guest_Hirshfeld_moment_muB": 0.0, "change_in_work_function_eV": -0.03, "segregation_energy_eV": -0.44}, "PBEsol": {"guest_Hirshfeld_moment_muB": 0.0}, "RPBE": {"guest_Hirshfeld_moment_muB": 0.0}, "change_in_work_of_separation_eV_per_guest": {"r²SCAN": -0.1, "PBEsol": -0.18, "RPBE": -0.16}}, "with_the_guest_on_the_face_of_the_other_material": {"form": "added, 1.8 Å beyond the outermost plane of the face of Ti", "r²SCAN": {"guest_to_neighbours_A": {"Ti": [2.53, 2.54, 2.57]}, "largest_move_of_the_host_A": 0.08, "guest_Hirshfeld_moment_muB": 0.22, "change_in_work_function_eV": -0.02}, "PBEsol": {"guest_Hirshfeld_moment_muB": 0.03}, "RPBE": {"guest_Hirshfeld_moment_muB": 0.14}}, "notes_on_the_results": {"doubts": ["In r²SCAN, PBEsol and RPBE, on the faces, the cell without the guest is magnetic, and the guest can change its moments.", "The clean Ir parts more easily within itself, so this isn't where the joint would break, and its own atoms may also gain by staying on the other face."]}}, "structure": {"about": "The lowest form at the interface, relaxed in r²SCAN, in Å, from the guest outwards. The interface is normal to z.", "cell": [[10.875, 0.0, 0.0], [-5.437, 9.418, 0.0], [-5.437, 3.139, 22.324]], "atoms": "Cu 0.00 0.00 0.00; Ir -0.01 -1.58 -2.11; Ir 1.37 0.79 -2.11; Ir -1.37 0.79 -2.11; Ir 0.07 1.50 2.22; Ir -1.34 -0.70 2.22; Ir 1.27 -0.81 2.23; Ir 2.73 -0.04 0.08; Ir -1.40 -2.34 0.08; Ir -1.33 2.38 0.08; Ir 1.37 -2.41 0.09; Ir -2.77 0.02 0.09; Ir 1.40 2.39 0.09; Ir 2.71 -1.58 -2.10; Ir -2.73 -1.55 -2.10; Ir 0.02 3.14 -2.10; Ir 2.75 1.50 2.37; Ir -2.68 1.63 2.36; Ir -0.07 -3.13 2.37; Ir 1.36 -0.79 -4.31; Ir 0.01 1.57 -4.31; Ir -1.37 -0.78 -4.31; Ir -1.36 -3.92 -2.11; Ir 4.07 0.78 -2.11; Ir -2.72 3.14 -2.11; Ir 1.36 -3.93 -2.11; Ir -4.09 0.79 -2.11; Ir 2.73 3.14 -2.11; Ir -4.07 2.37 0.11; Ir 4.07 -2.38 0.12; Ir 0.02 4.72 0.12; Ir -4.10 -2.34 0.12; Ir -2.73 -3.05 2.42; Ir -1.27 3.89 2.42; Ir 4.01 -0.84 2.42; Ir 1.44 3.93 2.43; Ir 2.69 -3.21 2.43; Ir -4.13 -0.72 2.43; Ti -0.63 1.79 4.47; Ti -1.23 -1.45 4.47; Ti 1.88 -0.35 4.47; Ir -0.02 -3.15 -4.32; Ir -2.72 1.59 -4.32; Ir 2.74 1.56 -4.32; Ir -2.72 -4.69 0.12; Ir 5.42 -0.01 0.12; Ir -2.70 4.70 0.12; Ti -3.36 0.81 4.53; Ti 0.98 -3.31 4.53; Ti 2.39 2.50 4.53; Ir 2.71 -3.14 -4.31; Ir -4.08 -0.78 -4.32; Ir 1.36 3.92 -4.32; Ir 4.09 -0.79 -4.32; Ir -2.73 -3.14 -4.32; Ir -1.36 3.94 -4.32; Ir 5.43 -1.57 -2.10; Ir 4.08 -3.93 -2.10; Ir -5.43 1.60 2.41; Ir -4.11 3.92 2.41; Ir 0.00 0.00 -6.48; Ti -4.14 -2.06 4.55; Ti 0.30 4.62 4.54; Ti 3.86 -2.56 4.54; Ti -2.60 3.94 4.51; Ir -5.44 3.14 -2.11; Ti 0.00 0.00 6.70; Ir 5.44 -3.14 2.43; Ir 1.32 -2.37 -6.52; Ir 1.39 2.33 -6.52; Ir -2.71 0.04 -6.52; Ir 2.75 -0.03 -6.52; Ir -1.40 -2.36 -6.52; Ir -1.35 2.40 -6.52; Ir -5.43 1.57 -4.33; Ir -4.08 3.93 -4.33; Ir -6.79 2.33 0.11; Ir -5.46 4.71 0.11; Ti -2.88 -0.74 6.78; Ti 0.80 2.87 6.78; Ti 2.09 -2.13 6.78; Ti -2.12 2.22 6.80; Ti -0.86 -2.95 6.80; Ti 2.99 0.73 6.81; Ir 5.44 -3.14 -4.31; Ti -6.15 0.28 4.51; Ti -5.43 3.14 4.57; Ir -0.02 -4.71 -6.53; Ir -4.07 2.37 -6.53; Ir 4.09 2.34 -6.53; Ir 4.07 -2.37 -6.54; Ir 6.80 -3.92 -2.10; Ir -6.77 3.90 2.41; Ir 2.70 -4.70 -6.54; Ir 5.45 0.01 -6.54; Ti -4.98 1.46 6.84; Ti -3.76 -3.68 6.79; Ti -1.30 5.10 6.79; Ti 5.07 -1.42 6.79; Ir -0.09 -1.54 -8.71; Ir 1.38 0.69 -8.71; Ir -1.29 0.85 -8.71; Ir -6.80 3.92 -4.33; Ti -4.21 4.37 6.84; Ti -0.45 1.67 9.05; Ti -1.21 -1.23 9.05; Ti 1.67 -0.44 9.05; Ir -2.77 -1.50 -8.80; Ir 2.68 -1.65 -8.80; Ir 0.09 3.15 -8.80; Ti 0.85 -3.31 9.08; Ti -3.29 0.92 9.08; Ti 2.45 2.39 9.08; Ir 6.79 -2.33 -6.54; Ir 5.46 -4.71 -6.54; Ir 1.27 -3.89 -8.83; Ir -4.01 0.85 -8.83; Ir 2.73 3.05 -8.83; Ir -1.44 -3.93 -8.84; Ir 4.12 0.72 -8.84; Ir -2.68 3.21 -8.84; Ti -4.13 -1.96 9.11; Ti 3.76 -2.60 9.11; Ti 0.37 4.56 9.11; Ti -7.54 5.19 4.51; Ti -2.55 3.88 9.11; Ir 5.42 -1.60 -8.84; Ti -7.11 3.58 6.84; Ir 4.11 -3.92 -8.84; Ir -5.44 3.14 -8.86; Ti -6.23 0.27 9.11; Ti -5.44 3.14 9.16; Ti 0.66 -1.73 -10.95; Ti -1.83 0.29 -10.95; Ti 1.17 1.44 -10.95; Ir 8.16 -4.72 -6.54; Ti 3.37 -0.78 -10.95; Ir 6.78 -3.89 -8.84; Ti -0.28 -4.61 -10.96; Ti 4.13 2.06 -10.96; Ti -3.85 2.55 -10.96; Ti 2.60 -3.93 -10.93; Ti 6.17 -0.29 -10.93; Ti 5.44 -3.14 -11.00; Ti -7.52 5.27 9.11; Ti 4.43 -6.11 -10.95; Ti 8.51 -2.52 -10.95; Ti 7.54 -5.20 -10.93"}, "notes_on_the_results": {"doubts": ["Some forms at the interface were set aside, since their host stayed below the clean cell's energy without the guest. So that cell isn't its own lowest form."]}, "run_times": ["relaxations with the learned potential PET-MAD, which propose the guest's sites, 3 runs (108 to 148 atoms): 158 to 242 s each on 16 vCPUs (AMD EPYC, Intel Xeon).", "r²SCAN relaxation, 3 runs (108 to 109 atoms): 135 to 273 s each on 8 vCPUs (AMD EPYC).", "r²SCAN single point, with a search for lower electronic states, in the DFT code, 4 runs (108 to 148 atoms): 302 to 3,230 s each on 16 vCPUs (AMD EPYC, AMD EPYC 9755, Intel Xeon).", "r²SCAN single point, with a search for lower electronic states, in the DFT code, 3 runs (108 to 148 atoms): 42 to 123 s each on one H200.", "PBEsol stresses of the perfect crystal, for its lattice, in the DFT code (1 atoms): 5 s on 16 vCPUs (AMD EPYC).", "PBEsol single point, with a search for lower electronic states, in the DFT code, 2 runs (108 atoms): 196 to 259 s each on 8 vCPUs (AMD EPYC).", "RPBE stresses of the perfect crystal, for its lattice, in the DFT code (1 atoms): 5 s on 16 vCPUs (AMD EPYC).", "RPBE single point, with a search for lower electronic states, in the DFT code, 2 runs (108 atoms): 175 to 384 s each on 8 vCPUs (AMD EPYC).", "r²SCAN relaxation, 2 runs (148 atoms): 15 to 32 s each on one H200.", "r²SCAN relaxation, 13 runs (148 to 149 atoms): 479 to 2,044 s each on 16 vCPUs (AMD EPYC, AMD EPYC 9755, Intel Xeon, Intel Xeon 6975P-C).", "r²SCAN single point, with a search for lower electronic states, in the DFT code, in which at least one calculation stopped for want of memory: 121 s on 16 vCPUs (Intel Xeon).", "r²SCAN single point, with a search for lower electronic states, in the DFT code, 4 runs (148 to 149 atoms): 116 to 138 s each on one H100.", "PBEsol single point, with a search for lower electronic states, in the DFT code, 2 runs (148 atoms): 1,102 to 1,307 s each on 16 vCPUs (AMD EPYC, Intel Xeon 6975P-C).", "RPBE single point, with a search for lower electronic states, in the DFT code, 2 runs (148 atoms): 927 to 1,707 s each on 16 vCPUs (AMD EPYC, Intel Xeon).", "r²SCAN relaxation, 3 runs (148 to 149 atoms): 1,235 to 2,570 s each on 32 vCPUs (Intel Xeon).", "r²SCAN relaxation, 3 runs (148 to 149 atoms): 40 to 54 s each on one H100.", "PBEsol single point, with a search for lower electronic states, in the DFT code, 4 runs (148 to 149 atoms): 38 to 56 s each on one H100.", "RPBE single point, with a search for lower electronic states, in the DFT code, 4 runs (148 to 149 atoms): 45 to 53 s each on one H100."]}